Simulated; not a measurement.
{"formula": "HfPtGa", "space_group": "P-62c", "property": "relaxed structure and formation energy", "method": {"name": "r²SCAN", "program": "dft", "known_error": "On alloys and other crystals with few anions or none in our tests, it missed measured formation enthalpies by 0.05 eV per atom and volumes by 1.5% on average. Its competing phases and elements may have used one too. Put on one zero, their energies agreed within 0.13 meV per atom in nine of ten, but about one magnetic run in fifty ended in another state."}, "notes": ["A learned potential took the relaxation's first steps, and DFT finished it. No distortion of lower symmetry was looked for, except any that an order of spins or orbitals brings, so the crystal may be unstable against one.", "The values with spin–orbit coupling rest on a further run, with no atom moved. All the others leave it out.", "The hull is built from a list of measured and predicted phases of these elements, in the same method. Most of those were relaxed by a learned potential and then loosely by DFT, which in a few left the potential's cell as it was.", "In our tests the cohesive energies of 22 transition metals missed by 0.4 eV per atom on average, and a compound carries its elements' errors in proportion.", "The states at the Fermi level are averaged over about 0.1 eV.", "A label such as Pt1 counts that element's sites, in the structure's order.", "The formation energy is relative to hcp Hf, fcc Pt and α-Ga."], "values": {"formation_energy_eV_per_atom": -1.044, "energy_above_hull_meV_per_atom": 0, "cohesive_energy_eV_per_atom": 6.0, "band_gap_eV": 0.0, "states_at_fermi_level_per_eV_per_atom": 0.34, "unenhanced_sommerfeld_coefficient_mJ_per_K2_per_mol_of_atoms": 0.81, "density_g_per_cm3": 14.26, "volume_Å3_per_atom": 17.2, "magnetic_order": "none", "formation_energy_with_spin_orbit_eV_per_atom": -1.047, "band_gap_with_spin_orbit_eV": 0.0, "states_at_fermi_level_with_spin_orbit_per_eV_per_atom": 0.26, "dimensions_of_bonding": 3, "is_polar": false, "nearest_neighbours_Å": {"Pt–Ga": 2.6, "Hf–Pt": 2.78}, "neighbours": {"Hf": "5 Pt (2 at 2.78, 1 at 2.83 and 2 at 2.86 Å), 6 Ga (2 at 2.97, 2 at 2.98 and 2 at 3.14 Å) and 4 Hf (2 at 3.53 and 2 at 3.55 Å)", "Pt1": "6 Ga at 2.60 Å and 3 Hf at 2.83 Å", "Pt2": "3 Ga at 2.65 Å, 6 Hf (3 at 2.78 and 3 at 2.86 Å) and 1 Pt at 3.06 Å", "Ga": "4 Pt (2 at 2.60 and 2 at 2.65 Å) and 6 Hf (2 at 2.97, 2 at 2.98 and 2 at 3.14 Å)"}, "shortest_distances_of_other_pairs_Å": {"Ga–Ga": 3.3}, "lowest_mixture_of_other_formulas": [{"formula": "Pt2HfGa", "space_group": "P6_3/mmc", "share_of_atoms": 0.533, "formation_energy_eV_per_atom": -1.076, "structure_is_from": "Alexandria"}, {"formula": "Hf2Ga3", "space_group": "Fdd2", "share_of_atoms": 0.333, "formation_energy_eV_per_atom": -0.561, "structure_is_from": "the Materials Project"}, {"formula": "HfPt", "space_group": "Cmcm", "share_of_atoms": 0.133, "formation_energy_eV_per_atom": -1.221, "structure_is_from": "the Materials Project"}], "energy_above_that_mixture_meV_per_atom": -121}, "structure": {"cell": {"a": 7.125, "c": 7.042}, "sites": [["Hf", "6h", 0.0235, 0.4085, 0.25], ["Pt", "2b", 0, 0, 0.25], ["Pt", "4f", "1/3", "2/3", 0.5328], ["Ga", "6g", 0.7323, 0, 0]], "relaxed_in": "r²SCAN", "before_relaxation": {"source": "a calculated one from the Materials Project", "space_group": "P-62c", "cell": {"a": 7.118, "c": 7.024}, "sites": [["Hf", "6h", 0.024, 0.4093, 0.25], ["Pt", "2b", 0, 0, 0.25], ["Pt", "4f", "1/3", "2/3", 0.5334], ["Ga", "6g", 0.732, 0, 0]]}}, "notes_on_the_results": {"notes": ["Another structure of this formula, one built by analogy with a form of HfPtAl, in space group P-62m, lies 12 meV per atom above the crystal.", "The relaxed crystal is itself among the listed phases, one from the Materials Project, and the Materials Project or the COD lists a sample in its space group.", "No lower state came from starting with parallel spins."]}, "run_times": {"relaxation_and_ground_state": ["r²SCAN single point, 3 runs (18 atoms): from 48 s (4×4×4 k-mesh, spin-polarised) to 52 s (5×5×5 k-mesh, spin-polarised, light settings) on 4 vCPUs (Intel Xeon), summing to 2.5 min.", "r²SCAN single point, 2 runs (18 atoms, 5×5×5 k-mesh, light settings): 11 s and 13 s (spin-polarised) on 16 vCPUs.", "r²SCAN relaxation (18 atoms, 162 k-points, 6 steps): 2.2 min on 4 vCPUs (Intel Xeon).", "r²SCAN single point with band energies (18 atoms, 6×6×6 k-mesh, bands at 84 k-points): 1.8 min on 4 vCPUs (Intel Xeon Platinum 8488C).", "r²SCAN single point with density of states (18 atoms, 4×4×4 k-mesh, 8×8×8 k-mesh for the density of states): 51 s on 4 vCPUs (AMD EPYC 9R14).", "r²SCAN+SOC single point with density of states (18 atoms, 4×4×4 k-mesh, 8×8×8 k-mesh for the density of states): 5.4 min on 4 vCPUs (Intel Xeon Platinum 8488C).", "Together these used 58 vCPU-minutes."]}}